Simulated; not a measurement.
{"formula": "NaTa2Si2O8(PO4)", "space_group": "Cc", "property": "electric field gradients and quadrupole couplings", "method": {"name": "r²SCAN", "program": "dft", "known_error": "In our tests on 74 crystals, 83 quadrupole couplings of various elements lay typically 10% from the measured ones, and within 25% four times in five, though small ones can be far off."}, "notes": ["The gradients are for atoms at rest. Vzz is the tensor's principal value of largest size. A coupling is the size of eQVzz/h, for the isotope's tabulated quadrupole moment Q (Stone, IAEA, INDC(NDS)-0833, 2021). A site's number counts its element's sites in the structure's order.", "Spin–orbit coupling is left out, which can move the gradients at and beside Ta. In our tests it moved some heavy elements' by next to nothing, and Bi's in Bi₂Se₃ by over half.", "The remaining notes are on the crystal's structure and ground state.", "In a wide-gap oxide of Ti, V, Nb, Ta, Mo or W, the gap in r²SCAN is typically 0 to 15% below the measured edge of absorption, by our tests."], "caution": "Some of these results are doubtful; see the notes after them.", "structure": {"cell": {"a": 15.211, "b": 8.776, "c": 9.015, "beta": 124.67}, "sites": [["Na", "4a", 0.0041, 0.2476, 0.0001], ["Ta", "4a", 0.1394, 0.2489, 0.4282], ["Ta", "4a", 0.3548, 0.2561, 0.0717], ["Si", "4a", 0.1046, 0.1062, 0.7488], ["Si", "4a", 0.2475, 0.4613, 0.2495], ["P", "4a", 0.3913, 0.1063, 0.7506], ["O", "4a", 0.0066, 0.19, 0.7386], ["O", "4a", 0.0966, 0.0764, 0.2617], ["O", "4a", 0.1022, 0.1427, 0.5706], ["O", "4a", 0.1659, 0.3559, 0.2638], ["O", "4a", 0.1808, 0.4302, 0.5743], ["O", "4a", 0.2147, 0.1699, 0.925], ["O", "4a", 0.289, 0.169, 0.5807], ["O", "4a", 0.3196, 0.433, 0.928], ["O", "4a", 0.3301, 0.3532, 0.2374], ["O", "4a", 0.3951, 0.1426, 0.9196], ["O", "4a", 0.3989, 0.0662, 0.2378], ["O", "4a", 0.4858, 0.181, 0.7594]], "relaxed_in": "r²SCAN", "starting_structure": "a calculated one from the Materials Project"}, "values": {"sites": {"Na": {"Vzz_1e21_V_per_m2": -1.0, "asymmetry": 0.2, "Vzz_axis": "at 39° to its shortest bond (to O)", "isotope": "23Na", "quadrupole_coupling_size_MHz": 2.51, "highest_NQR_line_MHz": 1.27}, "Ta1": {"Vzz_1e21_V_per_m2": 29.9, "asymmetry": 0.06, "isotope": "181Ta", "quadrupole_coupling_size_MHz": 2290, "highest_NQR_line_MHz": 491}, "Ta2": {"Vzz_1e21_V_per_m2": -21.3, "asymmetry": 0.24, "isotope": "181Ta", "quadrupole_coupling_size_MHz": 1632, "highest_NQR_line_MHz": 348}, "Si1": {"Vzz_1e21_V_per_m2": 0.58, "asymmetry": 0.46}, "Si2": {"Vzz_1e21_V_per_m2": -0.86, "asymmetry": 0.9}, "P": {"Vzz_1e21_V_per_m2": -1.02, "asymmetry": 0.63}, "O1": {"Vzz_1e21_V_per_m2": 5.62, "asymmetry": 0.34, "isotope": "17O", "quadrupole_coupling_size_MHz": 3.48, "highest_NQR_line_MHz": 1.02}, "O2": {"Vzz_1e21_V_per_m2": 5.57, "asymmetry": 0.38, "isotope": "17O", "quadrupole_coupling_size_MHz": 3.45, "highest_NQR_line_MHz": 1.01}, "O3": {"Vzz_1e21_V_per_m2": 5.37, "asymmetry": 0.18, "isotope": "17O", "quadrupole_coupling_size_MHz": 3.32, "highest_NQR_line_MHz": 0.99}, "O4": {"Vzz_1e21_V_per_m2": 5.71, "asymmetry": 0.4, "isotope": "17O", "quadrupole_coupling_size_MHz": 3.54, "highest_NQR_line_MHz": 1.03}, "O5": {"Vzz_1e21_V_per_m2": 5.63, "asymmetry": 0.28, "isotope": "17O", "quadrupole_coupling_size_MHz": 3.48, "highest_NQR_line_MHz": 1.03}, "O6": {"Vzz_1e21_V_per_m2": 5.44, "asymmetry": 0.11, "isotope": "17O", "quadrupole_coupling_size_MHz": 3.36, "highest_NQR_line_MHz": 1.01}, "O7": {"Vzz_1e21_V_per_m2": 10.4, "asymmetry": 0.06, "isotope": "17O", "quadrupole_coupling_size_MHz": 6.45, "highest_NQR_line_MHz": 1.94}, "O8": {"Vzz_1e21_V_per_m2": 5.69, "asymmetry": 0.07, "isotope": "17O", "quadrupole_coupling_size_MHz": 3.52, "highest_NQR_line_MHz": 1.06}, "O9": {"Vzz_1e21_V_per_m2": 5.89, "asymmetry": 0.34, "isotope": "17O", "quadrupole_coupling_size_MHz": 3.65, "highest_NQR_line_MHz": 1.07}, "O10": {"Vzz_1e21_V_per_m2": 10.3, "asymmetry": 0.09, "isotope": "17O", "quadrupole_coupling_size_MHz": 6.38, "highest_NQR_line_MHz": 1.91}, "O11": {"Vzz_1e21_V_per_m2": 9.91, "asymmetry": 0.23, "isotope": "17O", "quadrupole_coupling_size_MHz": 6.14, "highest_NQR_line_MHz": 1.82}, "O12": {"Vzz_1e21_V_per_m2": 10.1, "asymmetry": 0.25, "isotope": "17O", "quadrupole_coupling_size_MHz": 6.24, "highest_NQR_line_MHz": 1.85}}}, "ground_state": {"method": "r²SCAN", "program": "dft", "energy_above_hull_meV_per_atom": 2, "magnetic_order": "none"}, "notes_on_the_results": {"notes": ["Where the asymmetry is near 1, Vzz's sign and axis say little."]}, "run_times": {"this_property": ["r²SCAN single point with electric field gradients (36 atoms, 72 k-points): 24 s on 16 vCPUs (Intel Xeon)."]}}